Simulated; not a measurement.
{"formula": "C14H16O3", "space_group": "P2_1/m", "property": "relaxed structure and formation energy", "method": {"name": "r²SCAN+rVV10", "program": "dft", "known_error": "On molecular and organic crystals with hydrogen in our tests, none with a Hubbard U, it put 14 formation energies 0.1 eV per atom below their measured enthalpies, and made volumes 5% too small, on average. Its competing phases and elements may have used any of our builds. Put on one zero, their energies agreed within 0.13 meV per atom in nine of ten, but about one magnetic run in fifty ended in another state."}, "notes": ["A learned potential took the relaxation's first steps, and DFT finished it. No distortion of lower symmetry was looked for, except any that an order of spins or orbitals brings, so the crystal may be unstable against one.", "The hull is built from a list of measured and predicted phases of these elements, in the same method. Most of those were relaxed by a learned potential and then loosely by DFT, which in a few left the potential's cell as it was.", "The formation energy leaves out zero-point energy, which matters with so much hydrogen.", "The cohesive energy is relative to free atoms, and not to free molecules.", "An organic compound can lie far above the hull and still keep, since its bonds change only over high barriers.", "The groups are judged by their atoms' distances, and leave out bonds to metals.", "A label such as C1 counts that element's sites, in the structure's order.", "The formation energy is relative to graphite, H₂ molecules and O₂ molecules.", "Our list of phases has no other structure of this formula, so none was compared.", "In a crystal of molecules, the gap in r²SCAN+rVV10 was typically 35 to 45% narrower than by G₀W₀ in our tests."], "caution": "Some of these results are doubtful; see the notes after them.", "values": {"formation_energy_eV_per_atom": -0.194, "energy_above_hull_meV_per_atom": 194, "cohesive_energy_eV_per_atom": 4.86, "band_gap_eV": 2.08, "gap_is_direct": false, "least_direct_gap_eV": 2.13, "density_g_per_cm3": 1.36, "volume_Å3_per_atom": 8.56, "magnetic_order": "none", "covalent_groups_of_non_metals_per_formula_unit": {"C14H16O3": 1}, "dimensions_of_bonding": 0, "is_polar": false, "nearest_neighbours_Å": {"C–H": 1.08, "C–O": 1.23, "C–C": 1.35}, "neighbours": {"C1, C2 and C10": "1 O at 1.23 to 1.36 Å and 2 C at 1.36 to 1.53 Å", "C3, C4, C8, C9 and C12": "1 H at 1.08 to 1.09 Å and 2 C at 1.35 to 1.47 Å (C–C–C 116 to 127°)", "C5": "2 H at 1.09 Å (112° apart) and 2 O at 1.44 Å (O–C–O 107°)", "C6 and C13": "3 H at 1.09 Å and 1 C at 1.52 to 1.54 Å", "C7": "4 C (1 at 1.52, 1 at 1.53 and 2 at 1.54 Å)", "C11": "3 C (1 at 1.40, 1 at 1.41 and 1 at 1.44 Å)", "H1, H2, H3, H4, H5, H6, H7, H8, H9, H10 and H11": "1 C at 1.08 to 1.09 Å", "O1 and O3": "2 C at 1.35 to 1.44 Å (106 to 107° apart)", "O2": "1 C at 1.23 Å"}, "lowest_mixture_of_other_formulas": [{"formula": "CH4", "space_group": "I-43m", "share_of_atoms": 0.379, "formation_energy_eV_per_atom": -0.258, "structure_is_from": "the Materials Project"}, {"formula": "C", "share_of_atoms": 0.348}, {"formula": "H2O", "space_group": "R-3", "share_of_atoms": 0.273, "formation_energy_eV_per_atom": -1.067, "structure_is_from": "the Materials Project"}], "energy_above_that_mixture_meV_per_atom": 194}, "structure": {"cell": {"a": 6.44, "b": 6.536, "c": 13.557, "beta": 97.91}, "sites": [["C", "2e", 0.0571, 0.25, 0.1644], ["C", "2e", 0.0753, 0.25, 0.5943], ["C", "2e", 0.0748, 0.25, 0.2735], ["C", "2e", 0.0915, 0.25, 0.495], ["C", "2e", 0.1353, 0.25, 0.761], ["C", "2e", 0.2143, 0.25, 0.0054], ["C", "2e", 0.2613, 0.25, 0.1186], ["C", "2e", 0.6956, 0.25, 0.5668], ["C", "2e", 0.7101, 0.25, 0.4648], ["C", "2e", 0.8826, 0.25, 0.63], ["C", "2e", 0.903, 0.25, 0.4278], ["C", "2e", 0.9044, 0.25, 0.3214], ["C", "4f", 0.3889, 0.0575, 0.1522], ["H", "2e", 0.231, 0.25, 0.315], ["H", "2e", 0.243, 0.25, 0.4692], ["H", "2e", 0.3625, 0.25, 0.9745], ["H", "2e", 0.5469, 0.25, 0.5956], ["H", "2e", 0.5678, 0.25, 0.4116], ["H", "2e", 0.752, 0.25, 0.2754], ["H", "4f", 0.1256, 0.1141, 0.9784], ["H", "4f", 0.1793, 0.1113, 0.8036], ["H", "4f", 0.304, 0.5803, 0.1248], ["H", "4f", 0.4248, 0.0448, 0.2331], ["H", "4f", 0.4634, 0.5641, 0.8789], ["O", "2e", 0.2334, 0.25, 0.6721], ["O", "2e", 0.8854, 0.25, 0.1119], ["O", "2e", 0.9127, 0.25, 0.7308]], "relaxed_in": "r²SCAN+rVV10", "before_relaxation": {"source": "a measured one from the Crystallography Open Database", "space_group": "P2_1/m", "cell": {"a": 6.531, "b": 6.68, "c": 13.726, "beta": 96.68}, "sites": [["C", "2e", 0.0647, 0.25, 0.169], ["C", "2e", 0.0778, 0.25, 0.595], ["C", "2e", 0.0814, 0.25, 0.2778], ["C", "2e", 0.0947, 0.25, 0.4967], ["C", "2e", 0.1358, 0.25, 0.7595], ["C", "2e", 0.219, 0.25, 0.0102], ["C", "2e", 0.2656, 0.25, 0.1217], ["C", "2e", 0.7047, 0.25, 0.5711], ["C", "2e", 0.72, 0.25, 0.4699], ["C", "2e", 0.8878, 0.25, 0.6318], ["C", "2e", 0.9102, 0.25, 0.4319], ["C", "2e", 0.9128, 0.25, 0.3258], ["C", "4f", 0.3909, 0.062, 0.1541], ["H", "2e", 0.218, 0.25, 0.3117], ["H", "2e", 0.239, 0.25, 0.4738], ["H", "2e", 0.35, 0.25, 0.982], ["H", "2e", 0.576, 0.25, 0.5974], ["H", "2e", 0.594, 0.25, 0.4256], ["H", "2e", 0.78, 0.25, 0.2883], ["H", "4f", 0.138, 0.131, 0.9883], ["H", "4f", 0.1728, 0.1272, 0.7976], ["H", "4f", 0.3154, 0.5563, 0.1331], ["H", "4f", 0.4241, 0.0522, 0.2246], ["H", "4f", 0.4785, 0.5639, 0.8753], ["O", "2e", 0.2339, 0.25, 0.671], ["O", "2e", 0.8966, 0.25, 0.1196], ["O", "2e", 0.9169, 0.25, 0.7322]]}}, "measured": ["Measured at 100 K: a = 6.531 Å, b = 6.680 Å, c = 13.726 Å and β = 96.68° (Fun et al., Acta Crystallographica E, 2012; COD 2233839). The relaxed volume is 5.0% smaller. In the measured cell, the relaxed fractional coordinates put every atom but H within 0.13 Å of its measured place, and every H within 0.25 Å. A measured place of H is often rough, above all where it was found with X-rays, which hardly see H and put it too near the atom that it is bonded to."], "notes_on_the_results": {"notes": ["In a separate calculation of its elastic constants at 0 K, a strain lowered the structure's energy, so it came out mechanically unstable. These values are for it undistorted.", "The strongest bonds, judged by their lengths, form separate C₁₄H₁₆O₃ groups, and the shortest contact between those is H–H at 2.22 Å. Between atoms other than H it is C–O at 3.27 Å.", "No moments survive from a start with parallel spins.", "The band gap is indirect, from the zone-boundary point k = (0, 0, 0.5) to the zone-boundary point k = (0.5, 0, −0.5). The least direct gap lies at the zone-boundary point k = (0.5, 0, −0.5). Here k is in the reciprocal axes of the conventional cell."]}, "run_times": {"relaxation_and_ground_state": ["The learned potential PET-MAD, first guess at the structure, which DFT may not use (66 atoms): 39 s on 4 vCPUs (AMD EPYC).", "r²SCAN+rVV10 single point (66 atoms, 18 k-points, spin-polarised): 18 s on 16 vCPUs (Intel Xeon).", "r²SCAN+rVV10 relaxation, 3 runs (66 atoms): from 5 s (18 k-points, 2 steps) to 30 s (18 k-points, 13 steps) on 16 vCPUs, summing to 56 s.", "r²SCAN+rVV10 single point with band energies, 2 runs (66 atoms, 18 k-points): 22 s (bands at 27 k-points) and 29 s (bands at 55 k-points) on 16 vCPUs (Intel Xeon).", "Together these used 36 vCPU-minutes."]}}